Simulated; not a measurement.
{"formula": "V5Mo2Rh", "space_group": "I4/mmm", "property": "Bader charges", "method": {"name": "r²SCAN, with Bader's analysis of the density", "program": "our DFT code", "known_error": "In our tests on over 100 crystals, our DFT code's and VASP's mean charges of an element differed by 0.01 e in the median, and by about 0.3 e at most, in perchlorates, where our DFT code's match a calculation with all the electrons."}, "notes": ["Sites are numbered by element in the order of the structure's list, and are given only where an element's atoms differ by 0.05 e or more.", "A Bader charge is not an oxidation state: in a salt it's usually smaller, and in an alloy it also counts how the atoms share the space.", "Our own script averages the atoms' charges, and gives any maximum of the density on a bond between two like atoms of a non-metal or metalloid to those atoms.", "Electrons between the atoms, as in an electride, count as an atom's unless the density has a maximum there."], "values": {"mean_charges_e": {"V": 0.61, "Mo": -0.68, "Rh": -1.66}, "charges_of_unlike_sites_e": {"V1": 0.39, "V2": 0.66}, "mean_basin_volumes_Å3": {"V": 11.1, "Mo": 17.7, "Rh": 19.4}}, "structure": {"cell": {"a": 6.035, "c": 6.048}, "sites": [["V", "2a", 0, 0, 0], ["V", "8f", 0.25, 0.25, 0.25], ["Mo", "4c", 0, 0.5, 0], ["Rh", "2b", 0, 0, 0.5]], "relaxed_in": "r²SCAN", "starting_structure": "a calculated one from the Alexandria database"}, "ground_state": {"method": "r²SCAN", "program": "our DFT code", "energy_above_hull_meV_per_atom": 10, "magnetic_order": "none"}, "run_times": {"this_property": ["Our DFT code, r²SCAN single point with Bader charges (8 atoms, 768 k-points): 25 s on 4 vCPUs (AMD EPYC)."]}}